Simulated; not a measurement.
{"formula": "Ti3CoN", "space_group": "Cmcm", "property": "Bader charges", "method": {"name": "r²SCAN, with Bader's analysis of the density", "program": "our DFT code", "known_error": "In our tests on over 100 crystals, our DFT code's and VASP's mean charges of an element differed by 0.01 e in the median, and by about 0.3 e at most, in perchlorates, where our DFT code's match a calculation with all the electrons."}, "notes": ["Sites are numbered by element in the order of the structure's list, and are given only where an element's atoms differ by 0.05 e or more.", "A Bader charge is not an oxidation state: in a salt it's usually smaller, and in an alloy it also counts how the atoms share the space.", "Our own script averages the atoms' charges, and gives any maximum of the density on a bond between two like atoms of a non-metal or metalloid to those atoms.", "Electrons between the atoms, as in an electride, count as an atom's unless the density has a maximum there.", "The remaining notes are on the crystal's structure and ground state.", "r²SCAN can give a metal moments that are too large, or that the real one lacks, and can choose the wrong order."], "caution": "The crystal's structure or ground state is in some doubt; see the notes after the results.", "values": {"mean_charges_e": {"Ti": 1.29, "Co": -2.0, "N": -1.87}, "charges_of_unlike_sites_e": {"Ti1": 1.16, "Ti2": 1.36}, "mean_basin_volumes_Å3": {"Ti": 10.5, "Co": 20.3, "N": 11.3}}, "structure": {"cell": {"a": 2.988, "b": 10.444, "c": 8.079}, "sites": [["Ti", "4c", 0, 0.0596, 0.25], ["Ti", "8f", 0, 0.3691, 0.0607], ["Co", "4c", 0, 0.7469, 0.25], ["N", "4a", 0, 0, 0]], "relaxed_in": "r²SCAN", "starting_structure": "a calculated one from the Alexandria database"}, "ground_state": {"method": "r²SCAN", "program": "our DFT code", "energy_above_hull_meV_per_atom": 34, "magnetic_order": "antiferromagnetic", "kind_of_order_is_decided_in_this_method": false}, "notes_on_the_results": {"notes": ["The remaining notes are on the crystal's structure and ground state.", "The magnetic order is undecided, since the lowest states are too close to rank with confidence."]}, "run_times": {"this_property": ["Our DFT code, r²SCAN single point with Bader charges (10 atoms, 800 k-points, spin-polarised): 98 s on 16 vCPUs (AMD EPYC)."]}}